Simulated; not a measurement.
{"step": "cyclo[CCHCHCHCHCH]* → cyclo[CCCHCHCHCH]* + H*", "face": "Mo₅Si₃(110)", "about": "Part of a network of reactions for the thermal atomic layer deposition of Mo5Si3 on itself. The slab was cut from the crystal at rev-vdW-DF2's lattice (a = 9.661, c = 4.905 Å), and is 6.8 Å thick, with its lowest 39% of atoms held and Si outermost. In rev-vdW-DF2 it had the lowest surface energy of 18 endings of 3 low-index faces that aren't polar, each in its smallest cell, at chemical potentials midway between those of the film's equilibria with its two neighbouring solids. In rev-vdW-DF2's tests of this slab with Cl, CO and an adatom, a finer k-mesh than the energies' moved an energy of adsorption by up to 0.01 eV (0.7%), a wider cell (where the site was the same) by 0.010 eV (0.5%), and more held layers by 0.11 eV (5.8%), where the percentages are of those energies' mean size.", "method": "Plane-wave PAW DFT in our DFT code. rev-vdW-DF2 made the structures and vibrations, from starts that learned potentials proposed, and r²SCAN+rVV10, optB88-vdW and RPBE are single points on those structures. optB88-vdW is close kin to rev-vdW-DF2, so their agreement shows little, and RPBE has no dispersion, so it binds large fragments too weakly. A star marks what is adsorbed. Each fragment is alone in its cell on a clean face, where a film that grows is crowded and rough. Energies are electronic, with no zero-point energy unless they say so. The slab is Mo30Si24, with its lowest 21 atoms held, in a cell of 1.01 nm² by 25 Å, with a dipole correction. Its k-mesh is 2×2 shifted for structures and 3×3 for energies, which are extrapolated from a Gaussian smearing of 0.2 eV. Each energy had a search for lower electronic states. rev-vdW-DF2's also tested for a magnet, and the other methods have spin only where it found one. Wavenumbers are with the slab held still, so by the reduced mass the stretch of a bond to one of its atoms is too low, by up to about half where that atom is much the lighter. Reactants and products are each at their lowest found, and apart, from runs that aren't among those timed here. Atoms count as bonded within 1.22 times the sum of their covalent radii plus 0.1 Å, and hollows of different stacking aren't told apart.", "search": "The learned potential PET-MAD began 18 scans and 40 guesses with the bonds half made, and refined the lowest, which it also tried at 24 other places. Another learned potential climbed from 32 copies of the lowest tops. DFT tried 2 of the lowest paths, and a lower one may exist. Moves between sites and conformers are taken to be faster than the step. One calculator jumped between all these structures, which is the likely cause of any warning on its trajectory's energy.", "known_errors": ["Against 15 barriers of small molecules on Ru, Rh, Ir and NiAl, derived from measurements (three are those of functionals that match molecular beams, one of them RPBE), the mean absolute error was 0.41 eV (46% of the mean size) in rev-vdW-DF2, 0.50 (55%) in r²SCAN+rVV10, 0.35 (39%) in optB88-vdW and 0.16 (18%) in RPBE. On average rev-vdW-DF2 put the 7 from the gas 0.56 eV (77%) too low, the 5 splittings on the surface 0.29 eV (31%) too low and the 3 recombinations 0.28 eV (22%) too high. In rev-vdW-DF2, 29 differences between them of over 0.2 eV (0.87 on average) were 58% off, and 86% had the right sign. So rev-vdW-DF2 missed our pass mark (0.2 eV and 25%, with differences under 50% off and 85% right in sign). RPBE met it. Trends between faces are barely tested. No measured case had a halogen, a precursor or a large ligand, or was on Mo or a silicide.", "A random 162 steps were searched again on PET-MAD alone, about three times as hard and from another seed. In rev-vdW-DF2 its top was over 0.1 eV lower (about 14% of a typical barrier) in 24, and that much higher in 11. Only 10 of the lower ones were converged saddles that lead to the products, and those were at most 0.5 eV lower.", "As a test of the program alone, VASP made r²SCAN+rVV10 single points on the same structures for 1099 steps of smaller fragments without spin. Its barriers differed from our DFT code's by a mean 0.004 eV (0.6% of their mean size), and by at most 0.03."], "outcome": "The top is a saddle that was converged on DFT's forces, with a negative curvature along its mode. DFT relaxations from its two sides gave the structures before and after it. Those could stop at 0.05 eV/Å, so either may be a shelf and no true minimum.", "top_above_the_reactants_eV": {"rev-vdW-DF2": 0.77, "r²SCAN+rVV10": 0.8, "optB88-vdW": 0.88, "RPBE": 1.06, "range": "0.29 eV, 33% of their mean size (0.11 eV without RPBE)"}, "reaction_energy_eV": {"rev-vdW-DF2": -0.53, "r²SCAN+rVV10": -0.67, "optB88-vdW": -0.5, "RPBE": -0.46, "range": "0.21 eV, 39% of their mean size (0.17 eV without RPBE)", "signs": "agree"}, "rates": {"about": "By transition-state theory, at kT/h over the highest in free energy of the top and the two sides, with no tunnelling, diffusion or count of equivalent paths. Where two fragments meet, a constant is per site, and is to be multiplied by both coverages. The adsorbate's atoms vibrate harmonically on a rigid slab, with imaginary modes and those under 50 cm⁻¹ raised to that, which understates the entropy of what is loosely bound.", "°C": [200, 300, 400], "forward": {"rev-vdW-DF2_zero_point_change_to_the_top_eV": -0.16, "rev-vdW-DF2_prefactor_over_the_top_at_300_°C_per_s": "1.7e+12", "log10_rate_constant_per_s": {"rev-vdW-DF2": [5.6, 6.8, 7.7], "r²SCAN+rVV10": [5.3, 6.6, 7.4], "optB88-vdW": [4.5, 5.9, 6.9], "RPBE": [2.6, 4.3, 5.5], "range": [3.0, 2.5, 2.2], "range_without_RPBE": [1.1, 0.9, 0.8]}}, "backward": {"rev-vdW-DF2_zero_point_change_to_the_top_eV": -0.05, "rev-vdW-DF2_prefactor_over_the_top_at_300_°C_per_s": "6.8e+12", "log10_rate_constant_per_s": {"rev-vdW-DF2": [-0.6, 1.8, 3.5], "r²SCAN+rVV10": [-2.4, 0.3, 2.2], "optB88-vdW": [-1.3, 1.2, 3.0], "RPBE": [-2.9, -0.1, 1.9], "range": [2.3, 1.9, 1.6], "range_without_RPBE": [1.8, 1.5, 1.3]}}}, "in_rev-vdW-DF2": {"apart": {"cyclo[CCHCHCHCHCH]*": "C to 2 Mo", "cyclo[CCCHCHCHCH]*": "C to 1 Mo and 1 Si (×2)", "H*": "H to 2 Mo"}, "along_the_path": {"before": {"eV_against_the_top_on_the_structures_mesh": -0.25, "parting_C2–H3_Å": 1.18, "bonded": "C to 1 Mo and 1 Si; C to 2 Mo; H to 1 Mo"}, "top": {"eV_against_the_top_on_the_structures_mesh": 0.0, "parting_C2–H3_Å": 1.56, "bonded": "C to 1 Si; C to 2 Mo; H to 1 Mo"}, "after": {"eV_against_the_top_on_the_structures_mesh": -0.45, "parting_C2–H3_Å": 2.44, "bonded": "C to 1 Si; C to 2 Mo; H to 1 Mo and 1 Si"}}, "at_the_top": {"bonds_to_the_slab_Å": {"C1–Si(s)": [1.9], "C2–Mo(s)": [2.23, 2.27], "H3–Mo(s)": [1.74]}, "own_bonds_Å": {"C1–C2": 1.44, "C2–C4": 1.43, "C4–C6": 1.39, "C6–C8": 1.4, "C1–C10": 1.41, "C8–C10": 1.39}, "bader_charge_e": -1.08, "bader_charges_e": {"C1": -0.68, "C2": -0.38, "C4": -0.03, "C6": -0.01, "C8": -0.01, "C10": -0.03}, "work_function_eV": {"clean": 4.92, "with_it": 4.23}, "d_band_centre_of_the_bonded_atoms_when_clean_eV": -0.32, "largest_move_of_a_slab_atom_Å": 0.23, "wavenumbers_cm-1": "827i 78 103 133 233 241 272 414 443 581 618 639 697 722 840 928 957 964 1005 1029 1094 1150 1194 1276 1382 1384 1497 1534 1797 3049 3052 3080 3095", "structure_Å": "C1 0.00 0.00 0.85; C2 0.86 -1.15 0.83; H3 0.43 -2.66 0.81; C4 1.77 -1.32 1.92; H5 2.46 -2.17 1.91; C6 1.75 -0.46 3.01; H7 2.46 -0.60 3.83; C8 0.82 0.59 3.07; H9 0.78 1.24 3.94; C10 -0.05 0.82 2.00; H11 -0.75 1.66 2.03; Si(s) -0.86 0.46 -0.78; Mo(s) 2.06 -0.33 -0.92; Mo(s) 0.24 -2.43 -0.89"}}, "run_times": ["a search for a fragment's poses with the learned potential PET-MAD (65 atoms): 699 s on 16 vCPUs (AMD EPYC).", "a search for a step's saddles with the learned potential PET-MAD (65 atoms): 1,379 s on 16 vCPUs (Intel Xeon).", "rev-vdW-DF2 search for a saddle and its ends in our DFT code, with the learned potential PET-MAD choosing the steps (65 atoms): 721 s on 16 vCPUs (Intel Xeon).", "rev-vdW-DF2 relaxation of a slab in our DFT code (54 atoms): 20 s on 16 vCPUs (AMD EPYC).", "rev-vdW-DF2 single point on a slab in our DFT code, with a search for lower electronic states, 3 runs (54 to 65 atoms): 17 to 159 s each on 16 vCPUs (AMD EPYC, Intel Xeon).", "r²SCAN+rVV10 single point on a slab in our DFT code, with a search for lower electronic states, 2 runs (54 to 65 atoms): 51 to 153 s each on 16 vCPUs (AMD EPYC, Intel Xeon).", "optB88-vdW single point on a slab in our DFT code, with a search for lower electronic states, 2 runs (54 to 65 atoms): 41 to 55 s each on 16 vCPUs (Intel Xeon).", "RPBE single point on a slab in our DFT code, with a search for lower electronic states, 2 runs (54 to 65 atoms): 41 to 65 s each on 16 vCPUs (Intel Xeon).", "searches for saddles and their ends with a learned potential, and not DFT (65 atoms): 36 s on one shared H100.", "rev-vdW-DF2 force constants of an adsorbate by finite differences in our DFT code, 2 runs (65 atoms): 308 to 1,099 s each on 16 vCPUs (AMD EPYC, Intel Xeon)."]}